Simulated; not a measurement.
{"series": "Permittivity and gap: rutile TiO₂ with n times 1 Sc for Ti and 1 Sb for Ti, in the lowest arrangement found, stress-free", "what_changes": "the share", "about": "These values are gathered from the members' own records, and the series may have further members that aren't given here. A pair of members is compared in the methods that have both. The methods disagree on it if two put it in opposite orders, each by more than any stated margin, and it's otherwise too close to tell if one is within that margin. Signs are counted likewise. A percentage is null where the mean size is within the margin. Agreement between methods doesn't show that they're right.", "quantities": [{"quantity": "1000 over the mean static permittivity"}, {"quantity": "the permittivity between fields of ±1 MV/cm along the most polarisable axis", "methods_and_checks": [{"for": ["n = 0"], "about": "DFT in VASP at 0 K, in small ordered cells, from structures that the learned potential PET-MAD proposed. Each functional has its own relaxations. Of the checks against measurements that bear on such cells, r²SCAN+rVV10 passed none and missed 1, as the members' records say."}, {"for": ["n = 1 in 16 formula units, Ti₁₄ScSbO₃₂", "n = 1 in 8 formula units, Ti₆ScSbO₁₆", "n = 2 in 8 formula units, Ti₄Sc₂Sb₂O₁₆", "n = 4 in 8 formula units, Sc₄Sb₄O₁₆"], "about": "DFT in VASP at 0 K, in small ordered cells, from structures that the learned potential PET-MAD proposed. Each functional has its own relaxations. Of the checks against measurements that bear on such cells, r²SCAN+rVV10 passed none and missed 1, as the members' records say. A doped cell is one arrangement in one shape of cell, either of which can decide the sign of a change."}], "members": [{"member": "n = 0", "note": "Its own record lists a doubt.", "r²SCAN+rVV10": 304.0}, {"member": "n = 1 in 16 formula units, Ti₁₄ScSbO₃₂", "note": "Its own record lists a doubt.", "r²SCAN+rVV10": 214.0}, {"member": "n = 1 in 8 formula units, Ti₆ScSbO₁₆", "note": "As the cell repeats, its added Sb and Sc atoms form endless sheets of sites under 4.7 Å apart.", "r²SCAN+rVV10": 158.0}, {"member": "n = 2 in 8 formula units, Ti₄Sc₂Sb₂O₁₆", "note": "As the cell repeats, its added Sc and Sb atoms form endless sheets of sites under 4.7 Å apart.", "r²SCAN+rVV10": 47.4}, {"member": "n = 4 in 8 formula units, Sc₄Sb₄O₁₆", "note": "As the cell repeats, its added Sb and Sc atoms form an endless network of sites under 4.7 Å apart.", "r²SCAN+rVV10": 14.6}], "agreement": {"margin": 8.2, "all methods": {"on_each_member's_sign": {"agree": 5, "disagree": 0}, "on_each_pair's_order": {"agree": 10, "disagree": 0}}}}, {"quantity": "the gap, in eV", "methods_and_checks": [{"for": ["n = 0"], "about": "DFT in VASP at 0 K, in small ordered cells, from structures that the learned potential PET-MAD proposed. Each functional has its own relaxations, but for the hybrids and any G₀W₀, which are on the r²SCAN+rVV10 structures. Of the checks against measurements that bear on such cells, HSE06 passed 1 and missed none, as the members' records say."}, {"for": ["n = 1 in 16 formula units, Ti₁₄ScSbO₃₂", "n = 1 in 8 formula units, Ti₆ScSbO₁₆", "n = 2 in 8 formula units, Ti₄Sc₂Sb₂O₁₆", "n = 4 in 8 formula units, Sc₄Sb₄O₁₆"], "about": "DFT in VASP at 0 K, in small ordered cells, from structures that the learned potential PET-MAD proposed. Each functional has its own relaxations, but for the hybrids and any G₀W₀, which are on the r²SCAN+rVV10 structures. Of the checks against measurements that bear on such cells, HSE06 passed 1 and missed none, as the members' records say. A doped cell is one arrangement in one shape of cell, either of which can decide the sign of a change."}], "members": [{"member": "n = 0", "note": "Its own record lists a doubt.", "r²SCAN+rVV10": 2.21, "HSE06": 3.4, "dielectric-dependent hybrid": 3.0, "G₀W₀": 3.56}, {"member": "n = 1 in 16 formula units, Ti₁₄ScSbO₃₂", "note": "Its own record lists a doubt.", "r²SCAN+rVV10": 2.26, "HSE06": 3.44, "dielectric-dependent hybrid": 3.12}, {"member": "n = 1 in 8 formula units, Ti₆ScSbO₁₆", "note": "As the cell repeats, its added Sb and Sc atoms form endless sheets of sites under 4.7 Å apart.", "r²SCAN+rVV10": 2.43, "HSE06": 3.63, "dielectric-dependent hybrid": 3.44}, {"member": "n = 2 in 8 formula units, Ti₄Sc₂Sb₂O₁₆", "note": "As the cell repeats, its added Sc and Sb atoms form endless sheets of sites under 4.7 Å apart.", "r²SCAN+rVV10": 2.39, "HSE06": 3.6, "dielectric-dependent hybrid": 3.56}, {"member": "n = 4 in 8 formula units, Sc₄Sb₄O₁₆", "note": "As the cell repeats, its added Sb and Sc atoms form an endless network of sites under 4.7 Å apart.", "r²SCAN+rVV10": 2.31, "HSE06": 3.48, "dielectric-dependent hybrid": 3.91}], "agreement": {"margin": 0.02, "all methods": {"on_each_member's_sign": {"agree": 5, "disagree": 0}, "on_each_pair's_order": {"agree": 2, "disagree": 6, "too_close_to_tell": 2}}, "HSE06 against r²SCAN+rVV10": {"on_each_member's_sign": {"agree": 5, "disagree": 0}, "on_each_pair's_order": {"agree": 10, "disagree": 0}, "mean_difference": 1.19, "mean_absolute_difference_as_percent_of_the_mean_size": 51.3, "mean_absolute_difference_in_changes_between_members_as_percent_of_their_mean_size": 17.5}, "dielectric-dependent hybrid against r²SCAN+rVV10": {"on_each_member's_sign": {"agree": 5, "disagree": 0}, "on_each_pair's_order": {"agree": 7, "disagree": 3}, "mean_difference": 1.09, "mean_absolute_difference_as_percent_of_the_mean_size": 46.8, "mean_absolute_difference_in_changes_between_members_as_percent_of_their_mean_size": 338.6}}}]}